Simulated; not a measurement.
{"step": "ScCp2Cl* → ScCpCl* + (Cp)*", "covered_by": "H*, 21 in the cell, or 10.3 a nm²", "abbreviations": {"Cp": "cyclopentadienyl, C5H5"}, "face": "Al₃Sc(111)", "about": "Part of a network of reactions for the thermal atomic layer deposition of Al3Sc on itself. The slab was cut from the crystal at rev-vdW-DF2's lattice (a = 4.094 Å), and is 7.3 Å thick, with its lowest 50% of atoms held and Al and Sc outermost. In rev-vdW-DF2 it had the lowest surface energy of 9 endings of 5 low-index faces that aren't polar, each in its smallest cell, at chemical potentials midway between those of the film's equilibria with its two neighbouring solids. In rev-vdW-DF2's tests of this slab with Cl, CO and an adatom, a finer k-mesh than the energies' moved an energy of adsorption by up to 0.03 eV (2.3%), a wider cell (where the site was the same) by 0.04 eV (2.8%), and more held layers by 0.11 eV (7.6%), where the percentages are of those energies' mean size.", "method": "Plane-wave PAW DFT in our DFT code. rev-vdW-DF2 made the structures and vibrations, from starts that learned potentials proposed, and r²SCAN+rVV10, optB88-vdW and RPBE are single points on those structures. optB88-vdW is close kin to rev-vdW-DF2, so their agreement shows little. RPBE has no dispersion, so it binds large fragments too weakly, to the slab and to each other. A star marks what is adsorbed. Energies are electronic, with no zero-point energy unless they say so. PET-MAD ran with D3 dispersion. The slab is Al84Sc28, with its lowest 56 atoms held, in a cell of 2.03 nm² by 27.5 Å, with a dipole correction. Its k-mesh is 2×2 shifted for structures and 2×2 shifted for energies, which are extrapolated from a Gaussian smearing of 0.2 eV. Each energy had a search for lower electronic states. rev-vdW-DF2's also tested for a magnet, and the other methods have spin only where it found one. In a bond or a structure the slab's atoms are marked (s) and the layer's (l), and z is from the slab's highest atom under the layer alone. Atoms count as bonded within 1.22 times the sum of their covalent radii plus 0.1 Å, and hollows of different stacking aren't told apart. Wavenumbers are with the slab held still, so by the reduced mass the stretch of a bond to one of its atoms is too low, by up to about half where that atom is much the lighter. The layer is held still too, so the stretch of a heavy atom's bond to one of its light atoms can be several times too low. The layer's copies are spectators, and whatever the equation names is added to them. Every structure has that same count, which stay whole on the slab but are arranged anew, and its energy is taken against the layer alone, as its own search arranged it, which needn't be the lowest way. What is added can squeeze the spectators into the rest of a small cell, which can cost more than on a wide face at this coverage. Only a metal atom that is added, bare or in a complex, may bond to spectators, and not if one of its ligands is their like. Any other bond to one counts as another species, and so as another step. Whether such a layer would form, or last at a process's temperature, isn't tested here. Each reactant and product is at its lowest found, in a cell of its own with the whole layer. But ScCp2Cl* was sought by landing the free molecule, so a lower form may lie behind a barrier. A path may pass through such a form, and the values still count from the given one.", "the_layer_alone_in_rev-vdW-DF2": {"copies_by_their_bonds": {"H to 2 Al and 1 Sc": 21}}, "search": "The learned potential PET-MAD began 32 scans, tried tops in 128 further arrangements of the spectators, and refined the lowest. DFT tried 2 of its lowest paths, and a lower one may exist. Moves between sites, of the spectators too, are taken to be faster than the step.", "known_errors": ["Against 15 barriers of small molecules on Ru, Rh, Ir and NiAl, derived from measurements (three are those of functionals that match molecular beams, one of them RPBE), the mean absolute error was 0.41 eV (46% of the mean size) in rev-vdW-DF2, 0.50 (55%) in r²SCAN+rVV10, 0.35 (39%) in optB88-vdW and 0.16 (18%) in RPBE. On average rev-vdW-DF2 put the 7 from the gas 0.56 eV (77%) too low, the 5 splittings on the surface 0.29 eV (31%) too low and the 3 recombinations 0.28 eV (22%) too high. In rev-vdW-DF2, 29 differences between them of over 0.2 eV (0.87 on average) were 58% off, and 86% had the right sign. So rev-vdW-DF2 missed our pass mark (0.2 eV and 25%, with differences under 50% off and 85% right in sign). RPBE met it. Trends between faces are barely tested. No measured case had a halogen, a precursor or a large ligand, or was on Mo or a silicide.", "In all 26 whole reactions that were checked against tabulated enthalpies (of metal halides, carbonyls and RuO₄), all four methods put the way from the gaseous precursor to the film too far uphill, by a mean 1.6 to 1.9 eV a molecule (47% to 57% of the mean size). Their spread doesn't show this error, and how it's shared among the steps is unknown.", "That check is of clean faces. Among spectators only two values were checked, water's binding among O on Ru and CO's barrier to burning among O on Rh (with 0.44 of a layer, against the measured 0.5), and the mean absolute error was 0.18 eV (20% of the mean size) in rev-vdW-DF2, 0.33 (37%) in r²SCAN+rVV10, 0.18 (21%) in optB88-vdW and 0.27 (30%) in RPBE. These are too few for a pass.", "A lower arrangement may exist. A fragment that is no step's reactant has seldom had such a start.", "Of 161 random states and tops on covered faces, a search twice as long from another seed found one lower by over 0.1 eV for 29 (18%), by 1.12 eV at most, and only a higher one for 25. It found one for 1 of the 2 that had none.", "In 14 random cases with no spin in the narrower cells, VASP's r²SCAN+rVV10 gave the saddles' heights over their two ends within 0.008 eV of this program's on average (1.0% of their mean size), and 0.04 eV at worst."], "outcome": "The top is a saddle that was converged on DFT's forces, with a negative curvature along its mode. DFT relaxations from its two sides gave the structures before and after it. Those could stop at 0.05 eV/Å, so either may be a shelf and no true minimum. It's the highest point of a path of several stages, not all of which DFT followed.", "top_above_the_reactants_eV": {"covered": {"rev-vdW-DF2": 1.02, "r²SCAN+rVV10": 1.14, "optB88-vdW": 1.0, "RPBE": 1.41, "range": "0.41 eV, 36% of their mean size (0.14 eV without RPBE)"}, "clean": {"rev-vdW-DF2": 0.22, "r²SCAN+rVV10": 0.26, "optB88-vdW": 0.25, "RPBE": 0.65}}, "top_above_the_free_molecule_eV": {"covered": {"rev-vdW-DF2": -0.13, "r²SCAN+rVV10": -0.01, "optB88-vdW": -0.36, "RPBE": 1.57, "range": "1.93 eV, 373% of their mean size (0.35 eV without RPBE)", "signs": "differ, but only by RPBE's"}, "clean": {"rev-vdW-DF2": -1.17, "r²SCAN+rVV10": -1.15, "optB88-vdW": -1.26, "RPBE": 0.49}}, "rise_of_the_top_from_the_clean_face_eV": {"rev-vdW-DF2": 1.04, "r²SCAN+rVV10": 1.14, "optB88-vdW": 0.89, "RPBE": 1.08, "range": "0.25 eV, 24% of their mean size (0.25 eV without RPBE)", "signs": "agree"}, "rates": {"about": "By transition-state theory, at kT/h over the highest in free energy of the top and the two sides, with no tunnelling, diffusion or count of equivalent paths. Where two fragments meet, a constant is per site, and is to be multiplied by both coverages. The adsorbate's atoms vibrate harmonically on a rigid slab, with imaginary modes and those under 50 cm⁻¹ raised to that, which understates the entropy of what is loosely bound. They leave out the layer's own vibrations and the entropy of its arrangements. The products apart have no energy here, so no rise to them is counted.", "°C": [200, 300, 400], "forward": {"rev-vdW-DF2_zero_point_change_to_the_top_eV": -0.06, "rev-vdW-DF2_prefactor_over_the_top_at_300_°C_per_s": "3.1e+12", "log10_rate_constant_per_s": {"rev-vdW-DF2": [2.2, 4.1, 5.4], "r²SCAN+rVV10": [0.9, 3.0, 4.4], "optB88-vdW": [2.5, 4.3, 5.5], "RPBE": [-2.0, 0.6, 2.4], "range": [4.5, 3.7, 3.1], "range_without_RPBE": [1.6, 1.3, 1.1]}}, "from_the_gas": {"about": "Of an ideal gas that is trapped at every collision, and then either leaves or takes this step, on 15 sites a nm². It assumes a free way to where the path begins, which may be a ready hole in the layer, so the real chance may be orders of magnitude lower.", "collisions_per_site_and_s_at_10_Pa": [5600.0, 5100.0, 4700.0], "log10_chance_per_collision_if_the_way_in_is_free": {"rev-vdW-DF2": [-4.2, -4.3, -4.4], "r²SCAN+rVV10": [-5.5, -5.4, -5.3], "optB88-vdW": [-1.7, -2.3, -2.6], "RPBE": [-22.3, -19.3, -17.1], "range": [20.6, 17.0, 14.5], "range_without_RPBE": [3.8, 3.1, 2.7]}}}, "in_rev-vdW-DF2": {"apart": {"ScCp2Cl*": "Cl to 1 Sc; Sc to a spectator's H"}, "along_the_path": {"before": {"eV_against_the_top_on_the_structures_mesh": -0.25, "parting_Sc1–C12_Å": 2.46, "bonded": "Sc to 1 Al and 1 Sc; C to 1 Sc; Cl to 1 Sc; Sc to a spectator's H (×2)"}, "top": {"eV_against_the_top_on_the_structures_mesh": 0.0, "parting_Sc1–C12_Å": 3.17, "bonded": "Sc to 2 Al and 1 Sc; C to 1 Sc; Cl to 1 Sc; Sc to a spectator's H"}, "after": {"eV_against_the_top_on_the_structures_mesh": -0.36, "parting_Sc1–C12_Å": 4.03, "bonded": "Sc to 3 Al and 1 Sc; C to 1 Sc; C to 1 Al; Cl to 1 Sc; Sc to a spectator's H"}}, "at_the_top": {"bonds_to_the_slab_Å": {"Sc1–Al(s)": [2.85, 3.27], "Sc1–Sc(s)": [3.45], "C16–Sc(s)": [2.53], "Cl22–Sc(s)": [2.64]}, "own_bonds_Å": {"Sc1–C2": 2.47, "Sc1–C4": 2.47, "C2–C4": 1.42, "Sc1–C6": 2.46, "C4–C6": 1.42, "Sc1–C8": 2.45, "C6–C8": 1.42, "Sc1–C10": 2.44, "C2–C10": 1.42, "C8–C10": 1.42, "C12–C14": 1.41, "C14–C16": 1.43, "C16–C18": 1.43, "C12–C20": 1.42, "C18–C20": 1.41, "Sc1–Cl22": 2.47}, "bader_charge_e": -0.13, "bader_charges_e": {"Sc1": 1.63, "C2": -0.16, "C4": -0.15, "C6": -0.15, "C8": -0.14, "C10": -0.17, "C12": -0.11, "C14": -0.08, "C16": -0.22, "C18": -0.11, "C20": -0.1, "Cl22": -0.7}, "work_function_eV": {"the_layer_alone": 4.1, "with_it": 4.18}, "wavenumbers_cm-1": "62i 48 53 59 72 87 92 103 118 141 148 176 186 227 250 276 323 367 584 592 600 602 681 705 728 779 784 793 803 814 828 830 832 846 877 888 991 997 1005 1006 1034 1043 1048 1055 1115 1120 1233 1247 1327 1334 1354 1355 1402 1416 1423 1426 3055 3068 3111 3118 3119 3123 3127 3135 3140 3151", "to_the_nearest_spectators_Å": ["Sc1–H(l) 2.06", "H3–H(l) 2.40", "Sc1–H(l) 2.41"], "structure_Å": "Sc1 0.00 0.00 2.54; C2 -1.98 -1.18 3.43; H3 -2.75 -1.56 2.77; C4 -0.84 -1.89 3.89; H5 -0.59 -2.92 3.63; C6 -0.11 -1.04 4.76; H7 0.81 -1.30 5.28; C8 -0.80 0.19 4.85; H9 -0.49 1.06 5.42; C10 -1.95 0.12 4.01; H11 -2.67 0.91 3.84; C12 2.99 -0.69 3.34; H13 2.21 -0.04 3.75; C14 4.30 -0.25 3.07; H15 4.66 0.78 3.16; C16 5.10 -1.39 2.76; H17 6.19 -1.42 2.81; C18 4.25 -2.53 2.84; H19 4.56 -3.57 2.78; C20 2.95 -2.10 3.19; H21 2.10 -2.75 3.37; Cl22 0.92 2.26 2.93; Sc(s) 1.08 2.39 0.30; Al(s) 0.57 -0.46 -0.21; Al(s) -1.58 1.35 0.02; Sc(s) 5.47 -1.38 0.26; H(l) 0.53 -1.53 1.27; H(l) -4.54 -1.15 1.23; H(l) 1.72 0.55 0.94"}}, "notes": ["The two faces' tops are bound in unlike ways, so their difference includes a change of path.", "In RPBE the reactant lies above the free molecule at this structure, so barriers and rates from that state mean little there."], "doubts": ["The barrier to getting through the layer from the gas has no estimate here, and may be what limits this step."], "run_times": ["a search for a fragment's layers with the learned potential PET-MAD (160 atoms): 3,886 s on 16 vCPUs (AMD EPYC).", "anneals by molecular dynamics, and relaxations with a learned potential, and not DFT (133 atoms): 41 s on one shared H100.", "relaxations with a learned potential, and not DFT (133 atoms): 2 s on one shared H100.", "rev-vdW-DF2 relaxation of a slab in our DFT code, 4 runs (133 atoms): 80 to 128 s each on 16 vCPUs (AMD EPYC, Intel Xeon).", "rev-vdW-DF2 single point on a slab in our DFT code, with a search for lower electronic states, 4 runs (133 to 155 atoms): 42 to 242 s each on 16 vCPUs (AMD EPYC, Intel Xeon).", "a search for a fragment's poses with the learned potential PET-MAD (134 atoms): 1,449 s on 16 vCPUs (Intel Xeon).", "a search for a step's saddles with the learned potential PET-MAD, 2 runs (134 to 155 atoms): 4,184 to 4,976 s each on 16 vCPUs (AMD EPYC).", "a search for a fragment's poses among spectators with the learned potential PET-MAD (155 atoms): 817 s on 16 vCPUs (Intel Xeon).", "rev-vdW-DF2 search for a saddle and its ends in our DFT code, with the learned potential PET-MAD choosing the steps (155 atoms): 2,615 s on 16 vCPUs (Intel Xeon).", "r²SCAN+rVV10 single point on a slab in our DFT code, with a search for lower electronic states, 2 runs (133 to 155 atoms): 115 to 164 s each on 16 vCPUs (AMD EPYC).", "optB88-vdW single point on a slab in our DFT code, with a search for lower electronic states, 2 runs (133 to 155 atoms): 39 to 58 s each on 16 vCPUs (AMD EPYC, Intel Xeon).", "RPBE single point on a slab in our DFT code, with a search for lower electronic states, 2 runs (133 to 155 atoms): 30 to 40 s each on 16 vCPUs (AMD EPYC).", "rev-vdW-DF2 force constants of an adsorbate by finite differences in our DFT code, 4 runs (155 atoms): 1,052 to 1,354 s each on 16 vCPUs (AMD EPYC, Intel Xeon)."]}